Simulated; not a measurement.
{"formula": "ScMoO2", "space_group": "C2/c", "property": "effective masses", "method": {"name": "r²SCAN+U without spin–orbit coupling or phonons, as the bare bands' conductivity masses, averaged over each edge's carriers at 300 K", "program": "Our DFT code and BoltzTraP2 26.3.1", "known_error": "We have no test on magnets, whose masses depend strongly on the functional and the U."}, "notes": ["A carrier's mass is the harmonic mean over directions.", "The distance to the next band is the least at one k-point, among the states within 0.1 eV of the edge.", "The masses are averaged over magnetic domains.", "The moments are held in their order, which a real crystal may have lost at 300 K. Another order, even of nearly the same energy, can halve or double a heavy mass.", "These masses can depend strongly on the U, and with the same U two codes differed by a quarter in one of our tests. Real carriers in such a crystal may hop as small polarons, which are left out.", "The remaining notes are on the crystal's structure and ground state.", "In r²SCAN+U, our DFT code puts Mo₂O₃, of which our lists have no measured sample, 0.2 eV per Mo below a mixture of Mo and MoO₂, with the metal at its fitted energy. VASP, whose U acts on other orbitals, puts it 0.1 eV above. So the energy of a reaction in which trivalent Mo changes its valence is unsure by a few tenths of an eV per Mo, which can bear on the energy above the hull.", "A non-collinear magnetic order, of which none was calculated, may be lower.", "The gap in r²SCAN+U may be too narrow, but a U on Mo or W can also open a gap in a crystal that is really a metal.", "r²SCAN+U can choose the wrong magnetic order, or give one to a crystal that really has none."], "caution": "Some of these results are doubtful; see the notes after them.", "structure": {"cell": {"a": 12.768, "b": 3.187, "c": 5.553, "beta": 98.29}, "sites": [["Sc", "4c", 0.25, 0.25, 0], ["Mo", "4e", 0, 0.2039, 0.25], ["O", "8f", 0.1681, 0.2461, 0.3057]], "relaxed_in": "r²SCAN+U (U = 2.7 eV on Mo)", "starting_structure": "a calculated one from the Alexandria database"}, "values": {"electron_mass_mₑ": 0.19, "electron_masses_by_direction_mₑ": {"along c": 0.083, "along b": 0.25, "normal to the bc plane": 18}, "electron_density_of_states_mass_mₑ": 0.95, "effective_density_of_conduction_states_at_300_K_per_cm3": 2.3e+19, "distance_to_the_next_conduction_band_of_its_spin_eV": 0.77, "hole_mass_mₑ": 0.9, "hole_masses_by_direction_mₑ": {"along c": 0.41, "along b": 1.2, "normal to the bc plane": 12}, "hole_density_of_states_mass_mₑ": 3.2, "effective_density_of_valence_states_at_300_K_per_cm3": 1.4e+20, "distance_to_the_next_valence_band_of_its_spin_eV": 0.44}, "ground_state": {"method": "r²SCAN+U", "program": "our DFT code", "energy_above_hull_meV_per_atom": 277, "magnetic_order": "antiferromagnetic"}, "notes_on_the_results": {"notes": ["HSE06 leaves no gap, so the real crystal may be a semimetal without these band edges.", "The magnetic cell is twice as large as the crystal's primitive cell. That folds the bands, so the next band can be the same one, brought from another wavevector.", "The remaining notes are on the crystal's structure and ground state.", "The crystal's relaxation began in space group R-3m with 4 atoms in the primitive cell, and didn't keep that symmetry.", "The lowest calculated mixture of competing phases rests on the fitted energy of Mo, with which that metal's compounds are usually off by 0.1 eV for each of its atoms, and seldom by over 0.3. Alloys and other metal-rich compounds of Mo are left out in r²SCAN+U, and one of them might lower the mixture.", "A U works against bonds between atoms of Mo or W, and favours moments in their place: in our tests with r²SCAN, it removed the pairs of MoO₂'s measured structure, and took the real La₂Mo₂O₇ from 9 to 67 meV per atom above the hull. Here such atoms have moments and lie near enough to bond, so those moments, the structure and any gap may be false, and the crystal may seem more stable than it is."]}, "run_times": {"this_property": ["Our DFT code, r²SCAN+U single point with band energies, 6 runs (16 atoms, 400 k-points, spin-polarised): from 41 s (bands at 2 k-points) to 1.7 min (bands at 320 k-points) on 16 vCPUs (AMD EPYC), summing to 7.2 min.", "BoltzTraP2, band interpolation and Boltzmann transport (16 atoms, 6 bands, 661 irreducible k-points): 13 s on 4 vCPUs (AMD EPYC).", "Together these used 1.9 vCPU-hours."]}}